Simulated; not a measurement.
{"formula": "Y4NbN5", "space_group": "I4", "property": "Bader charges", "method": {"name": "r²SCAN, with Bader's analysis of the density", "program": "our DFT code", "known_error": "In our tests on over 100 crystals, our DFT code's and VASP's mean charges of an element differed by 0.01 e in the median, and by about 0.3 e at most, in perchlorates, where our DFT code's match a calculation with all the electrons."}, "notes": ["Sites are numbered by element in the order of the structure's list, and are given only where an element's atoms differ by 0.05 e or more.", "A Bader charge is not an oxidation state: in a salt it's usually smaller, and in an alloy it also counts how the atoms share the space.", "Our own script averages the atoms' charges, and gives any maximum of the density on a bond between two like atoms of a non-metal or metalloid to those atoms.", "Electrons between the atoms, as in an electride, count as an atom's unless the density has a maximum there."], "structure": {"cell": {"a": 7.525, "c": 4.827}, "sites": [["Y", "8c", 0.1005, 0.2993, 0], ["Nb", "2a", 0, 0, 0.4708], ["N", "2a", 0, 0, 0.0387], ["N", "8c", 0.0948, 0.2829, 0.4963]], "relaxed_in": "r²SCAN", "starting_structure": "a calculated one from the Alexandria database"}, "values": {"mean_charges_e": {"Y": 1.88, "Nb": 2.02, "N": -1.91}, "charges_of_unlike_sites_e": {"N1": -1.83, "N2": -1.93}, "mean_basin_volumes_Å3": {"Y": 12.8, "Nb": 12.3, "N": 14.6}}, "ground_state": {"method": "r²SCAN", "program": "our DFT code", "energy_above_hull_meV_per_atom": 73, "magnetic_order": "none"}, "run_times": {"this_property": ["Our DFT code, r²SCAN single point with Bader charges (10 atoms, 640 k-points): 27 s on 4 vCPUs (Intel Xeon)."]}}